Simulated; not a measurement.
{"formula": "BaAg5", "space_group": "P6/mmm", "property": "surface energy and work function", "of": {"face": "(0 0 0 1)", "terminations": ["BaAg2, with 3 Ag at 2.29 Å beneath it as cut", "3 Ag, with BaAg2 at 2.29 Å beneath it as cut"]}, "method": {"name": "r²SCAN on a slab", "program": "dft", "known_error": "In our r²SCAN tests, work functions were 0.2 eV too low on average and up to 0.7 (37 faces of 16 crystals), and five elements' mean surface energies within 21% of measurement; compounds' are untested."}, "notes": ["The surface stress is rough: in our test on one face of a metal, it went from 0.8 to 1.9 N/m with the mesh and the thickness.", "The cut breaks 20.2 Ag–Ag (2.85 Å) and 20.2 Ba–Ag (3.72 Å) bonds per nm², for the two new faces together.", "The slab's two sides differ, so its energy and stress are their means, and any pair of numbers is in the order of the terminations.", "The slab is bare and stoichiometric. A learned potential (PET-OMat) chose its cut and starting positions, from which r²SCAN relaxed it, with its middle held. A reconstruction may have been missed, and no other thickness was tried."], "values": {"mean_surface_energy_J_per_m2": 0.78, "work_function_eV": [2.92, 4.08], "mean_tensile_surface_stress_averaged_over_directions_N_per_m": 0.8, "outer_atoms_move_out_from_slab_middle_A": [{"Ba": 0.23, "Ag": -0.04}, {"Ag": -0.07}]}, "structure": {"cell": {"a": 5.851, "c": 4.589}, "sites": [["Ba", "1a", 0, 0, 0], ["Ag", "2c", "1/3", "2/3", 0], ["Ag", "3g", 0.5, 0, 0.5]], "relaxed_in": "r²SCAN", "starting_structure": "a measured one from the Crystallography Open Database", "slab": {"atoms": 18, "thickness_A": 13.8, "surface_cell": {"a": 5.85, "b": 5.85, "gamma": 120.0}}}, "ground_state": {"method": "r²SCAN", "program": "dft", "energy_above_hull_meV_per_atom": 0, "magnetic_order": "none"}, "run_times": {"this_property": ["The learned potential PET-OMat, first guess at the structure, which DFT may not use (6 atoms): 12 s on 4 vCPUs (AMD EPYC).", "The learned potential PET-OMat, screening and relaxations of candidate slabs, 3 runs (at most 112 atoms): from 42 s (1 face) to 2.6 min (12 faces) on 16 vCPUs (AMD EPYC), summing to 4.2 min.", "r²SCAN relaxation in a fixed cell, 5 runs (cell with vacuum): from 15 s (18 atoms, 49 k-points, 4 steps) to 1.8 min (36 atoms, 32 k-points, 4 steps) on 16 vCPUs (AMD EPYC), summing to 5.7 min.", "r²SCAN single point, 6 runs: from 26 s (12 atoms, 780 k-points) to 2.4 min (60 atoms, 40 k-points, cell with vacuum) on 16 vCPUs (AMD EPYC), summing to 8.3 min.", "r²SCAN single point, 4 runs: from 17 s (6 atoms, 1,500 k-points) to 62 s (6 atoms, 1,560 k-points) on 4 vCPUs (AMD EPYC), summing to 2.8 min.", "Together these used 5.1 vCPU-hours.", "These runs were for 5 cuts of its faces together."]}}